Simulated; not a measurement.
{"material": "amorphous Hf₆₇La₃₃ oxynitride with 36% N", "family": "amorphous high-κ oxides", "design": {"base": "Hf", "second": "La", "second_percent": 33, "third": null, "third_percent": 0, "fourth": null, "fourth_percent": 0, "nitrogen": 36}, "nominal_atomic_percent": {"Hf": 26.22, "La": 12.92, "N": 21.91, "O": 38.95}, "method": "One cell of this glass, which learned potentials quenched from the melt and DFT then relaxed. One cell's values scatter about the glass's. Springs kept the hot anions from pairing. So fast a quench leaves more disorder than a real glass has, and the composition may really crystallise or unmix. VASP then calculated the cells in r²SCAN+rVV10 at one k-point, without spin. A cell counts as relaxed if no force is over 0.15 eV/Å. A learned potential proposes how the ions follow a strain or a field, and directions in which it slides are pinned. That can leave one cell's modulus a fifth too high. The moduli are Voigt's averages, an upper bound. Neighbours are counted within 1.32 times the cation's usual distance to its three nearest anions, and their means are over the cations. The mean bond length averages each kind of bond's median. The formation energy is from the elements' crystals and molecules, whose runs had their own cutoff and k-meshes, with no correction. The electrons' responses are plain r²SCAN's. The spectrum is of independent electrons on a finer mesh, with the empty bands raised by HSE06's shift. Tauc's line is fitted where α is 30,000 to 200,000 per cm, and no gap is given where it ends well below the cells' lowest transitions. The index is at 633 nm, from ε∞ in a finite field, with that spectrum's dispersion.", "check_against_measurements": {"summary": "Against measurements on dense films and bulk glasses of oxides and oxynitrides, this method's mean error, and its root-mean-square error in a change, were: density 1% low and 5% (45 cases); Young's modulus 18% low and 21% (29 cases); index 1% high and 3% (34 cases); dielectric constant κ 3% low and 37% (76 cases); Tauc gap 13% low and 23% (31 cases, and 1 with no value). Over amorphous materials of all sorts, they were 1% high and 2% for 50 bond lengths, and 1% high and 13% for 53 coordination numbers. No formation energy or thermal conductivity was compared.", "properties": {"density": {"bar": "met", "least_change_taken_as_resolved": "12%"}, "Young's modulus": {"bar": "missed, with an error in a change of 21% (23% among films), against a bar of 11% and 64% for predicting no change", "least_change_taken_as_resolved": "26%"}, "refractive index": {"bar": "missed, with an error in a change of 4.1% among films, against a bar of 3.5% and 19% for predicting no change", "least_change_taken_as_resolved": "7%"}, "dielectric constant κ": {"bar": "missed, with an error in a change of 37% (45% among films), against a bar of 15% and 90% for predicting no change", "least_change_taken_as_resolved": "57%"}, "Tauc gap": {"bar": "missed, with an error in a change of 23%, against a bar of 9% and 39% for predicting no change", "least_change_taken_as_resolved": "26%"}, "mean bond length": {"bar": "missed, with an error in a change of 2.7% among films, against a bar of 2% and 22% for predicting no change", "least_change_taken_as_resolved": "4%"}, "mean coordination number": {"bar": "missed, with an error in a change of 13% (15% among films), against a bar of 10% and 69% for predicting no change", "least_change_taken_as_resolved": "17%"}}}, "known_limit": "In the comparison with measurements, five of nine films with much La or Zr had a calculated κ of 1.6 to 1.8 times the measured one, though two of LaLuO₃ had a third too little. So a rise in κ that comes from adding either may not be real.", "atoms_in_the_cell": {"Hf": 25, "La": 13, "N": 21, "O": 38}, "density_g_per_cm3": 8.645, "youngs_modulus_gpa": 123.744, "mean_coordination": 6.158, "mean_bond_length_angstrom": 2.275, "formation_energy_ev_per_atom": -3.01, "static_dielectric_constant": 23.379, "refractive_index": 2.347, "tauc_gap_ev": 3.454, "bulk_modulus_gpa": 97.112, "shear_modulus_gpa": 48.051, "electronic_dielectric_constant": 5.215, "hse06_gap_between_levels_at_gamma_ev": 3.448, "failures": [], "structure_from_the_learned_potential": {"cubic_cell_side_angstrom": 11.144, "positions_angstrom": {"Hf": [[9.883, 2.945, 5.689], [7.562, 2.695, 7.843], [9.283, 8.456, 4.537], [7.133, 1.762, 11.024], [3.939, 0.266, 4.11], [1.795, 6.437, 8.67], [6.178, 11.003, 8.375], [4.645, 2.358, 6.36], [7.462, 5.435, 10.377], [9.815, 5.71, 8.075], [7.731, 8.054, 7.324], [6.008, 8.722, 4.704], [0.733, 0.439, 5.206], [1.564, 3.418, 7.562], [3.004, 9.584, 6.475], [0.018, 6.124, 5.234], [5.156, 3.137, 2.549], [3.297, 0.334, 9.056], [10.176, 6.71, 0.262], [0.088, 0.627, 8.648], [8.793, 10.227, 9.961], [7.759, 8.664, 1.475], [0.011, 9.0, 7.128], [5.171, 10.546, 0.665], [5.707, 6.555, 1.849]], "La": [[7.147, 5.018, 5.381], [1.919, 3.487, 4.08], [10.031, 0.418, 1.924], [7.828, 0.574, 5.015], [4.774, 7.969, 9.737], [2.212, 5.565, 0.839], [2.302, 1.163, 1.197], [4.6, 4.092, 9.224], [10.588, 3.107, 10.851], [3.771, 6.259, 5.953], [2.104, 8.358, 3.157], [8.921, 4.409, 2.681], [1.098, 9.246, 10.768]], "N": [[0.588, 5.268, 7.222], [8.224, 3.069, 4.483], [6.817, 7.767, 3.155], [7.744, 9.305, 5.708], [1.584, 0.616, 10.026], [0.816, 2.331, 6.029], [9.709, 7.385, 6.792], [5.177, 0.713, 10.009], [8.143, 6.571, 0.873], [3.997, 8.447, 5.055], [6.989, 3.461, 9.847], [1.34, 10.8, 7.263], [7.228, 9.313, 8.853], [4.651, 2.267, 4.281], [5.876, 3.86, 7.129], [10.368, 9.827, 8.77], [1.874, 7.957, 7.217], [6.263, 4.791, 2.762], [5.833, 8.61, 0.673], [8.863, 4.244, 7.046], [6.356, 1.205, 6.889]], "O": [[0.15, 7.955, 4.396], [9.496, 8.846, 0.198], [2.593, 7.298, 10.359], [9.509, 5.106, 10.072], [3.863, 6.139, 8.266], [9.135, 1.503, 6.927], [3.741, 6.742, 2.13], [0.406, 2.258, 1.586], [6.209, 7.158, 6.29], [0.708, 7.485, 1.22], [10.015, 0.672, 10.554], [1.905, 5.989, 4.443], [5.488, 5.832, 10.897], [2.091, 4.526, 9.612], [5.705, 1.613, 1.352], [7.5, 10.775, 0.608], [8.589, 2.533, 1.052], [2.07, 1.232, 3.68], [3.329, 3.565, 1.858], [10.842, 4.323, 4.356], [3.77, 0.422, 6.12], [9.205, 6.391, 4.3], [3.846, 10.672, 2.179], [3.112, 3.913, 6.179], [0.034, 2.663, 8.673], [3.362, 2.24, 8.179], [10.426, 10.035, 5.559], [8.957, 9.61, 2.928], [5.853, 10.657, 4.094], [0.914, 10.411, 1.598], [10.245, 1.158, 4.207], [4.348, 9.879, 8.066], [7.727, 6.439, 8.708], [7.79, 0.895, 9.242], [10.9, 5.059, 1.18], [11.134, 6.991, 9.566], [3.529, 9.938, 10.671], [2.119, 10.148, 4.654]]}}, "structure_relaxed_by_dft": {"cubic_cell_side_angstrom": 11.126, "positions_angstrom": {"Hf": [[9.895, 2.931, 5.709], [7.551, 2.69, 7.827], [9.279, 8.436, 4.542], [7.203, 1.743, 10.991], [3.937, 0.249, 4.119], [1.807, 6.431, 8.654], [6.13, 10.977, 8.317], [4.622, 2.353, 6.341], [7.478, 5.405, 10.372], [9.814, 5.657, 8.066], [7.716, 8.021, 7.334], [5.999, 8.698, 4.705], [0.736, 0.412, 5.198], [1.574, 3.412, 7.583], [2.997, 9.53, 6.477], [0.05, 6.11, 5.212], [5.164, 3.107, 2.527], [3.207, 0.339, 9.003], [10.167, 6.718, 0.265], [11.113, 0.693, 8.537], [8.74, 10.206, 9.942], [7.749, 8.659, 1.487], [0.001, 8.958, 7.162], [5.159, 10.576, 0.633], [5.72, 6.528, 1.841]], "La": [[7.13, 4.998, 5.359], [1.922, 3.448, 4.047], [9.992, 0.444, 1.935], [7.856, 0.537, 5.027], [4.784, 7.955, 9.723], [2.219, 5.578, 0.844], [2.283, 1.147, 1.191], [4.611, 4.061, 9.231], [10.663, 3.102, 10.831], [3.792, 6.211, 5.944], [2.112, 8.321, 3.164], [8.965, 4.388, 2.678], [1.051, 9.259, 10.728]], "N": [[0.601, 5.256, 7.188], [8.223, 3.027, 4.501], [6.814, 7.742, 3.158], [7.74, 9.281, 5.718], [1.497, 0.774, 9.95], [0.824, 2.261, 6.081], [9.7, 7.357, 6.794], [5.14, 0.735, 9.938], [8.136, 6.54, 0.916], [3.992, 8.401, 5.034], [7.005, 3.442, 9.808], [1.367, 10.755, 7.309], [7.175, 9.283, 8.855], [4.596, 2.264, 4.251], [5.843, 3.858, 7.124], [10.348, 9.844, 8.791], [1.858, 7.906, 7.176], [6.233, 4.784, 2.813], [5.831, 8.632, 0.665], [8.831, 4.235, 7.012], [6.358, 1.214, 6.842]], "O": [[0.16, 7.952, 4.385], [9.478, 8.828, 0.196], [2.59, 7.317, 10.326], [9.513, 5.099, 10.075], [3.855, 6.105, 8.267], [9.186, 1.472, 6.988], [3.754, 6.753, 2.1], [0.414, 2.279, 1.657], [6.188, 7.141, 6.302], [0.718, 7.501, 1.207], [9.884, 0.762, 10.509], [1.914, 5.959, 4.373], [5.499, 5.807, 10.885], [2.058, 4.507, 9.616], [5.735, 1.621, 1.298], [7.508, 10.775, 0.615], [8.588, 2.604, 1.056], [2.054, 1.196, 3.687], [3.341, 3.544, 1.81], [10.842, 4.289, 4.366], [3.791, 0.402, 6.142], [9.217, 6.369, 4.306], [3.863, 10.7, 2.175], [3.075, 3.899, 6.143], [11.06, 2.77, 8.614], [3.357, 2.259, 8.148], [10.409, 9.999, 5.593], [8.929, 9.625, 2.95], [5.856, 10.632, 4.093], [0.87, 10.431, 1.575], [10.233, 1.139, 4.221], [4.322, 9.824, 8.06], [7.73, 6.414, 8.706], [7.731, 0.855, 9.183], [10.924, 5.074, 1.182], [11.115, 6.999, 9.532], [3.453, 10.011, 10.657], [2.138, 10.113, 4.663]]}}, "run_times": ["melt and quench on the learned potential PET-MAD-S 1.6 (with VASP's single points, to correct its pressure), 6 runs (97 to 102 atoms): 4,824 to 8,253 s each on 4 vCPUs (AMD EPYC, Intel Xeon).", "r²SCAN+rVV10 relaxation in VASP, 6 runs (97 to 102 atoms): 701 to 2,723 s each on 16 vCPUs (AMD EPYC).", "r²SCAN response to a field in VASP, 4 runs (97 to 102 atoms): 2,261 to 4,122 s each on 16 vCPUs (AMD EPYC, Intel Xeon).", "r²SCAN+rVV10 force constants in VASP, 4 runs (97 to 102 atoms): 931 to 3,068 s each on 16 vCPUs (AMD EPYC).", "r²SCAN+rVV10 elastic constants in VASP, 6 runs (97 to 102 atoms): 1,279 to 4,248 s each on 16 vCPUs (AMD EPYC, Intel Xeon).", "HSE06 levels in VASP, 4 runs (97 to 102 atoms): 360 to 654 s each on 16 vCPUs (AMD EPYC).", "r²SCAN optical spectrum in VASP, 4 runs (97 to 102 atoms): 1,147 to 1,685 s each on 16 vCPUs (AMD EPYC)."]}